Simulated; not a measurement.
{"formula": "Na3Tl3NiBr8", "space_group": "R-3m", "property": "band gap", "method": {"name": "HSE06, without phonons or spin–orbit coupling, but for the values that name the coupling", "program": "dft", "known_error": "In our tests on 44 magnetic insulators of 3d metals, HSE06 missed the measured gap, mostly an edge of absorption, by 0.7 eV on average, and was usually too wide."}, "notes": ["Whether the gap is direct is judged in the zone of the magnetic cell, which is twice as large as the crystal's primitive cell and folds its bands.", "Excitations within a partly filled d shell can absorb light far below this gap.", "That is with the moments along c, and is only an estimate, since a magnet's band edges may be other states in the two methods.", "The remaining notes are on the crystal's structure and ground state.", "r²SCAN+U+rVV10 can choose the wrong magnetic order, or give one to a crystal that really has none."], "values": {"band_gap_eV": 2.89, "gap_type": "indirect", "least_direct_gap_eV": 3.02, "band_gap_with_spin_orbit_eV": 2.83, "sizes_of_the_largest_moments_within_atomic_spheres_μB": {"Ni": 1.68}}, "structure": {"cell": {"a": 8.373, "c": 23.021}, "sites": [["Na", "9d", 0.5, 0, 0.5], ["Tl", "9e", 0.5, 0, 0], ["Ni", "3b", 0, 0, 0.5], ["Br", "6c", 0, 0, 0.2377], ["Br", "18h", 0.1486, 0.8514, 0.5643]], "relaxed_in": "r²SCAN+U+rVV10 (U = 2.4 eV on Ni)", "starting_structure": "a calculated one from the Alexandria database"}, "ground_state": {"method": "r²SCAN+U+rVV10", "program": "dft", "energy_above_hull_meV_per_atom": 53, "band_gap_eV": 2.12, "band_gap_with_spin_orbit_eV": 2.06, "magnetic_order": "antiferromagnetic"}, "notes_on_the_results": {"notes": ["The gap with spin–orbit coupling is HSE06's, less the 0.06 eV that the coupling takes from the gap in r²SCAN+U+rVV10 on this structure.", "The remaining notes are on the crystal's structure and ground state.", "The spins lie 8.4 Å or more apart and hardly couple, so they would be paramagnetic at all but the lowest temperatures."]}, "run_times": {"this_property": ["HSE06 single point with band energies (30 atoms, 8 k-points, bands at 4 k-points, spin-polarised): 1.7 min on 32 vCPUs (Intel Xeon)."]}}